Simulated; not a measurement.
{"material": "PbZr₀.₂₅Ge₀.₇₅O₃/BaSn₀.₂₅Ti₀.₇₅O₃ on BaSn₀.₂₅Ti₀.₇₅O₃(001)", "family": "junctions of perovskite oxides", "design": {"substrate": "BaSn0.25Ti0.75O3", "face": "001", "first": "PbZr0.25Ge0.75O3", "second": "BaSn0.25Ti0.75O3"}, "junction": "PbZr₀.₂₅Ge₀.₇₅O₃/BaSn₀.₂₅Ti₀.₇₅O₃ on BaSn₀.₂₅Ti₀.₇₅O₃(001)", "structure": "perovskite", "substrate": "BaSn₀.₂₅Ti₀.₇₅O₃", "face": "(001)", "method": {"program": "dft", "version": "0.2.0 for most permittivities and relaxations of superlattices", "settings": "PAW at 520 eV. Each layer is relaxed in r²SCAN as a strained bulk crystal. Its band edges are those of a dielectric-dependent hybrid, which is PBE0 with its share of exact exchange set once to the inverse of the layer's electronic permittivity in r²SCAN. r²SCAN adds the shifts from a finer k-mesh and from spin–orbit coupling. The potentials at the atoms of an r²SCAN superlattice line up the two layers, whose middles are held while the interfaces relax, and the barriers are the mean of its two interfaces'."}, "check_against_measurements": {"summary": "The barrier for holes was compared with five measured junctions (Schafranek et al., 2011; Treske et al., 2015; Baniecki et al., 2017; Kim et al., 2019; Hoffmann et al., 2026), which are too few for a verdict. Two of the five are photoemission values that their authors think 0.3 and 0.4 eV too small, and two more junctions were left out since laboratories disagree. Its mean error was 0.58 eV in a value, more than the measured values' mean size of 0.34 eV, and 0.43 eV in a change between two junctions, which beats predicting no change (0.73 eV) only through one of the five. Two barriers calculated as 1.1 eV were measured as 0.16 and 0.30 eV, and one calculated as −0.54 eV as 0.15 eV. HSE06, which hadn't been chosen beforehand, did better on the same five, with 0.37 eV in a value and 0.16 eV in a change. The barrier for electrons did worse than predicting no change, with a mean error of 1.2 eV on six junctions, whose values were derived from valence offsets and gaps, or from tunnelling fits that their authors call underestimates (Kim et al., 2017 and 2019; Cho et al., 2021). Alloys and the gaps are unchecked.", "properties": {"barrier for holes": {"bar": "missed, with too few cases, an error in a change of 0.43 eV, against a bar of 0.35 and 0.73 for predicting no change, and an error in a value of 0.58 eV, against a bar of 0.17", "least_change_taken_as_resolved": "0.75 eV"}}, "failed": {"barrier for electrons": "an error in a change of 0.83 eV, against a bar of 0.13 and 0.27 for predicting no change"}}, "warnings": "An alloy is one small ordered cell, the interfaces are undoped, and the atoms don't vibrate. Whether a layer could be grown, or would relax its strain, separate or take another structure, is untested. Each bulk layer keeps a centre of inversion, so a ferroelectric is calculated unpolarised. The superlattice's free planes can polarise. In five junctions with a titanate, barring their moves in the plane changed the r²SCAN line-up by up to 0.05 eV. Relaxed in the DFT code's r²SCAN, eleven alloys' lattice constants lay from 0.1% below to 0.8% above the interpolated ones, so an alloy's strains can be out by that much. Two B cations in equal amounts are in rock-salt order, whose gap may be far from a random alloy's. The layers share an AO plane at one interface and a BO₂ plane at the other, and the barriers are the mean of the two. Those planes leave no charge even where the cations' valences differ, so any electron gas is left out.", "definitions": "The barrier for electrons is the second layer's conduction edge less the first's, and that for holes is the first's valence edge less the second's. Of the four methods, the last is the result, and the only one that the check against measurements speaks of. The substrate only sets the lattice in the plane. Strain is positive under tension, against a lattice that in an alloy is interpolated linearly between calculated ones.", "barriers_from_the_first_layer_into_the_second_eV": {"r²SCAN": {"electrons": -0.618, "holes": 0.659}, "HSE06": {"electrons": -0.523, "holes": 0.891}, "dielectric-dependent hybrid": {"electrons": -0.442, "holes": 0.919}, "that hybrid with spin–orbit coupling": {"electrons": -0.369, "holes": 0.906}}, "calculated_alignment": "staggered (type II)", "layers": [{"material": "PbZr₀.₂₅Ge₀.₇₅O₃", "is_an_ordered_model_of_an_alloy": true, "strains_along_the_cell_vectors_in_the_plane_percent": [2.93, 2.93], "principal_strains_in_the_plane_percent": [2.93, 2.93], "strain_along_the_growth_percent": -1.88, "mean_bonds_A": {"Zr–O": 2.097, "Ge–O": 1.948}, "mean_B_O_B_angles_degrees": {"in the plane": 175.6, "across the plane": 172.1}, "electronic_permittivity_r2scan": 5.96, "share_of_exact_exchange": 0.168, "orbitals_of_the_edges_r2scan": {"valence": {"O 2s": 0.007, "O 2p": 0.692, "Ge 4p": 0.014, "Pb 6s": 0.279, "Pb 6p": 0.006}, "conduction": {"O 2s": 0.121, "O 2p": 0.24, "Zr 5s": 0.024, "Zr 4d": 0.007, "Ge 4s": 0.538, "Pb 6s": 0.011, "Pb 6p": 0.054}}, "gap_eV": {"r²SCAN": 2.211, "HSE06": 2.951, "dielectric-dependent hybrid": 2.997, "that hybrid with spin–orbit coupling": 2.934}, "structure_before_relaxing_A": {"symbols": ["O", "O", "O", "O", "O", "O", "O", "O", "O", "O", "O", "O", "Zr", "Ge", "Ge", "Ge", "Pb", "Pb", "Pb", "Pb"], "cell": [[5.697, 0.0, 0.0], [0.0, 5.697, 0.0], [0.0, 0.0, 7.692689]], "positions": [[1.281825, 1.566675, -0.192334], [4.130325, 1.281825, 0.192334], [1.566675, 4.415175, -0.192334], [4.415175, 4.130325, 0.192334], [0.284826, 0.0, 1.923172], [2.563674, 2.8485, 1.923172], [1.281825, 1.566675, 4.038678], [4.130325, 1.281825, 3.654011], [1.566675, 4.415175, 4.038678], [4.415175, 4.130325, 3.654011], [-0.284826, 0.0, 5.769517], [3.133326, 2.8485, 5.769517], [0.0, 0.0, 0.0], [2.8485, 2.8485, 0.0], [0.0, 0.0, 3.846345], [2.8485, 2.8485, 3.846345], [2.8485, 0.0, 1.923172], [0.0, 2.8485, 1.923172], [2.8485, 0.0, 5.769517], [0.0, 2.8485, 5.769517]]}, "structure_after_relaxing_A": {"symbols": ["O", "O", "O", "O", "O", "O", "O", "O", "O", "O", "O", "O", "Zr", "Ge", "Ge", "Ge", "Pb", "Pb", "Pb", "Pb"], "cell": [[5.697, 0.0, 0.0], [0.0, 5.697, 0.0], [-0.016784, -0.008245, 7.679985]], "positions": [[1.481846, 1.491606, 7.581324], [4.19611, 1.497317, 0.042166], [1.484106, 4.191438, 7.637819], [4.198371, 4.197149, 0.098661], [0.080942, 0.034392, 2.046454], [2.69896, 2.754006, 1.986651], [1.421044, 1.418646, 3.960323], [4.268238, 1.42755, 3.789689], [1.411978, 4.261205, 3.890296], [4.259173, 4.270108, 3.719662], [5.599274, -0.042637, 5.633531], [2.981256, 2.934749, 5.693334], [-0.0, 0.0, 0.0], [2.8485, 2.8485, -0.0], [-0.008392, -0.004123, 3.839993], [2.840108, 2.844377, 3.839993], [2.872342, 0.07202, 2.005802], [0.034448, 2.86777, 2.010418], [2.807875, -0.080266, 5.674183], [-0.051231, 2.820985, 5.669567]]}}, {"material": "BaSn₀.₂₅Ti₀.₇₅O₃", "is_an_ordered_model_of_an_alloy": true, "strains_along_the_cell_vectors_in_the_plane_percent": [0.0, 0.0], "principal_strains_in_the_plane_percent": [0.0, 0.0], "strain_along_the_growth_percent": 0.01, "mean_bonds_A": {"Sn–O": 2.068, "Ti–O": 1.996}, "mean_B_O_B_angles_degrees": {"in the plane": 180.0, "across the plane": 180.0}, "electronic_permittivity_r2scan": 5.39, "share_of_exact_exchange": 0.185, "orbitals_of_the_edges_r2scan": {"valence": {"O 2p": 1.0}, "conduction": {"Ti 3d": 1.0}}, "gap_eV": {"r²SCAN": 2.251, "HSE06": 3.319, "dielectric-dependent hybrid": 3.474, "that hybrid with spin–orbit coupling": 3.471}, "structure_before_relaxing_A": {"symbols": ["O", "O", "O", "O", "O", "O", "O", "O", "O", "O", "O", "O", "Sn", "Ti", "Ti", "Ti", "Ba", "Ba", "Ba", "Ba"], "cell": [[5.697, 0.0, 0.0], [0.0, 5.697, 0.0], [0.0, 0.0, 8.057]], "positions": [[1.281825, 1.566675, -0.201419], [4.130325, 1.281825, 0.201419], [1.566675, 4.415175, -0.201419], [4.415175, 4.130325, 0.201419], [0.284858, 0.0, 2.01425], [2.563642, 2.8485, 2.01425], [1.281825, 1.566675, 4.229919], [4.130325, 1.281825, 3.827081], [1.566675, 4.415175, 4.229919], [4.415175, 4.130325, 3.827081], [-0.284858, 0.0, 6.04275], [3.133358, 2.8485, 6.04275], [0.0, 0.0, 0.0], [2.8485, 2.8485, 0.0], [0.0, 0.0, 4.0285], [2.8485, 2.8485, 4.0285], [2.8485, 0.0, 2.01425], [0.0, 2.8485, 2.01425], [2.8485, 0.0, 6.04275], [0.0, 2.8485, 6.04275]]}, "structure_after_relaxing_A": {"symbols": ["O", "O", "O", "O", "O", "O", "O", "O", "O", "O", "O", "O", "Sn", "Ti", "Ti", "Ti", "Ba", "Ba", "Ba", "Ba"], "cell": [[5.697, 0.0, 0.0], [0.0, 5.697, 0.0], [0.00012, -0.000166, 8.058076]], "positions": [[1.460532, 1.46028, 8.058057], [4.23655, 1.460408, 6e-05], [1.46057, 4.236426, 8.058016], [4.236587, 4.236555, 1.9e-05], [4.5e-05, 2e-06, 2.074586], [2.84851, 2.848425, 2.035144], [1.425097, 1.424983, 4.029055], [4.272008, 1.424964, 4.028974], [1.425112, 4.27187, 4.029102], [4.272023, 4.271852, 4.02902], [5.697075, -0.000168, 5.98349], [2.848609, 2.848409, 6.022931], [-0.0, -0.0, 0.0], [2.8485, 2.8485, 0.0], [6e-05, -8.3e-05, 4.029038], [2.84856, 2.848417, 4.029038], [2.848495, -0.000119, 2.04641], [4.1e-05, 2.848496, 2.046396], [2.848625, -4.6e-05, 6.011665], [7.8e-05, 2.848338, 6.01168]]}}], "superlattice": {"thicknesses_A": {"BaSn₀.₂₅Ti₀.₇₅O₃": 22.2, "PbZr₀.₂₅Ge₀.₇₅O₃": 25.0}, "atoms_held": [1, 3, 6, 8, 11, 14, 17, 20, 23, 26, 29, 31, 34, 36, 39, 42, 45, 48, 51, 53, 56, 59, 63, 66, 70, 73, 76, 79, 82, 85, 89, 92, 95, 98, 102, 105, 108, 111, 115, 118], "structure_before_relaxing_A": {"symbols": ["O", "O", "O", "O", "O", "O", "O", "O", "O", "O", "O", "O", "O", "O", "O", "O", "O", "O", "O", "O", "O", "O", "O", "O", "O", "O", "O", "O", "O", "O", "O", "O", "O", "Sn", "Sn", "Sn", "Ti", "Ti", "Ti", "Ti", "Ti", "Ti", "Ti", "Ti", "Ba", "Ba", "Ba", "Ba", "Ba", "Ba", "Ba", "Ba", "Ba", "Ba", "Ba", "O", "O", "O", "O", "O", "O", "O", "O", "O", "O", "O", "O", "O", "O", "O", "O", "O", "O", "O", "O", "O", "O", "O", "O", "O", "O", "O", "O", "O", "O", "O", "O", "O", "O", "O", "O", "O", "O", "O", "Zr", "Zr", "Zr", "Ge", "Ge", "Ge", "Ge", "Ge", "Ge", "Ge", "Ge", "Ge", "Ge", "Pb", "Pb", "Pb", "Pb", "Pb", "Pb", "Pb", "Pb", "Pb", "Pb", "Pb", "Pb", "Pb"], "cell": [[5.697, 0.0, 0.0], [0.0, 5.697, 0.0], [-0.054218, -0.027253, 47.11966]], "positions": [[1.406194, 1.433193, 47.119641], [1.460532, 1.46028, 8.058057], [1.460652, 1.460114, 16.116133], [4.23667, 1.460242, 8.058136], [4.23679, 1.460076, 16.116212], [1.406232, 4.209339, 47.1196], [1.46057, 4.236426, 8.058016], [1.46069, 4.23626, 16.116092], [4.236707, 4.236389, 8.058095], [4.236827, 4.236223, 16.116171], [4.5e-05, 2e-06, 2.074586], [0.000165, -0.000164, 10.132662], [0.000285, -0.00033, 18.190738], [2.84851, 2.848425, 2.035144], [2.84863, 2.848259, 10.09322], [2.84875, 2.848093, 18.151296], [1.425097, 1.424983, 4.029055], [1.425217, 1.424817, 12.087131], [1.425337, 1.424651, 20.145207], [4.272008, 1.424964, 4.028974], [4.272128, 1.424798, 12.08705], [4.272248, 1.424632, 20.145126], [1.425112, 4.27187, 4.029102], [1.425232, 4.271704, 12.087178], [1.425352, 4.271538, 20.145254], [4.272023, 4.271852, 4.02902], [4.272143, 4.271686, 12.087096], [4.272263, 4.27152, 20.145172], [7.5e-05, -0.000168, 5.98349], [0.000195, -0.000334, 14.041566], [2.848609, 2.848409, 6.022931], [2.848729, 2.848243, 14.081007], [2.848849, 2.848077, 22.139083], [0.0, -0.0, 0.0], [0.00012, -0.000166, 8.058076], [0.00024, -0.000332, 16.116152], [2.84862, 2.848334, 8.058076], [2.84874, 2.848168, 16.116152], [6e-05, -8.3e-05, 4.029038], [0.00018, -0.000249, 12.087114], [0.0003, -0.000415, 20.14519], [2.84856, 2.848417, 4.029038], [2.84868, 2.848251, 12.087114], [2.8488, 2.848085, 20.14519], [2.848495, -0.000119, 2.04641], [2.848615, -0.000285, 10.104486], [2.848735, -0.000451, 18.162562], [4.1e-05, 2.848496, 2.046396], [0.000161, 2.84833, 10.104472], [0.000281, 2.848164, 18.162548], [2.848625, -4.6e-05, 6.011665], [2.848745, -0.000212, 14.069741], [7.8e-05, 2.848338, 6.01168], [0.000198, 2.848172, 14.069756], [0.000318, 2.848006, 22.127832], [1.494764, 1.497333, 23.981044], [1.47798, 1.489088, 31.661029], [1.461196, 1.480843, 39.341014], [4.192244, 1.494799, 24.121871], [4.17546, 1.486554, 31.801856], [4.158676, 1.478309, 39.481841], [4.19611, 1.497317, 0.042166], [1.497024, 4.197165, 24.037539], [1.48024, 4.18892, 31.717524], [1.463456, 4.180675, 39.397509], [4.194505, 4.194631, 24.178366], [4.177721, 4.186386, 31.858351], [4.160937, 4.178141, 39.538336], [4.198371, 4.197149, 0.098661], [0.077076, 0.031874, 26.126159], [0.060292, 0.023629, 33.806144], [0.043508, 0.015384, 41.486129], [2.695094, 2.751488, 26.066356], [2.67831, 2.743243, 33.746341], [2.661526, 2.734998, 41.426326], [1.417178, 1.416128, 28.040028], [1.400394, 1.407883, 35.720013], [1.38361, 1.399638, 43.399998], [4.264372, 1.425032, 27.869394], [4.247588, 1.416787, 35.549379], [4.230804, 1.408542, 43.229364], [1.408112, 4.258687, 27.970001], [1.391328, 4.250442, 35.649986], [1.374544, 4.242197, 43.329971], [4.255307, 4.26759, 27.799367], [4.238523, 4.259345, 35.479352], [4.221739, 4.2511, 43.159337], [5.612192, 5.66009, 22.033251], [5.595408, 5.651845, 29.713236], [5.578624, 5.6436, 37.393221], [5.56184, 5.635355, 45.073206], [2.97739, 2.932231, 29.773039], [2.960606, 2.923986, 37.453024], [2.943822, 2.915741, 45.133009], [-0.003866, -0.002518, 24.079705], [-0.02065, -0.010763, 31.75969], [-0.037434, -0.019008, 39.439675], [2.844634, 2.845982, 24.079705], [2.82785, 2.837737, 31.75969], [2.811066, 2.829492, 39.439675], [2.8485, 2.8485, -0.0], [-0.012258, -0.006641, 27.919698], [-0.029042, -0.014886, 35.599683], [-0.045826, -0.023131, 43.279668], [2.836242, 2.841859, 27.919698], [2.819458, 2.833614, 35.599683], [2.802674, 2.825369, 43.279668], [2.868476, 0.069502, 26.085507], [2.851692, 0.061257, 33.765492], [2.834908, 0.053012, 41.445477], [0.030582, 2.865252, 26.090123], [0.013798, 2.857007, 33.770108], [-0.002986, 2.848762, 41.450093], [2.820793, 5.622461, 22.073903], [2.804009, 5.614216, 29.753888], [2.787225, 5.605971, 37.433873], [2.770441, 5.597726, 45.113858], [5.641903, 2.818467, 29.749272], [5.625119, 2.810222, 37.429257], [5.608335, 2.801977, 45.109242]]}, "structure_after_relaxing_A": {"symbols": ["O", "O", "O", "O", "O", "O", "O", "O", "O", "O", "O", "O", "O", "O", "O", "O", "O", "O", "O", "O", "O", "O", "O", "O", "O", "O", "O", "O", "O", "O", "O", "O", "O", "Sn", "Sn", "Sn", "Ti", "Ti", "Ti", "Ti", "Ti", "Ti", "Ti", "Ti", "Ba", "Ba", "Ba", "Ba", "Ba", "Ba", "Ba", "Ba", "Ba", "Ba", "Ba", "O", "O", "O", "O", "O", "O", "O", "O", "O", "O", "O", "O", "O", "O", "O", "O", "O", "O", "O", "O", "O", "O", "O", "O", "O", "O", "O", "O", "O", "O", "O", "O", "O", "O", "O", "O", "O", "O", "O", "Zr", "Zr", "Zr", "Ge", "Ge", "Ge", "Ge", "Ge", "Ge", "Ge", "Ge", "Ge", "Ge", "Pb", "Pb", "Pb", "Pb", "Pb", "Pb", "Pb", "Pb", "Pb", "Pb", "Pb", "Pb", "Pb"], "cell": [[5.697, 0.0, 0.0], [0.0, 5.697, 0.0], [-0.054218, -0.027253, 47.11966]], "positions": [[1.458334, 1.441801, 47.18573], [1.460532, 1.46028, 8.058057], [1.459463, 1.457538, 16.10133], [4.23667, 1.460242, 8.058136], [4.233059, 1.457796, 16.097259], [1.424463, 4.192704, 47.203646], [1.46057, 4.236426, 8.058016], [1.456924, 4.231924, 16.103295], [4.236707, 4.236389, 8.058095], [4.235112, 4.232276, 16.100263], [-0.031277, 0.003739, 2.065045], [0.000165, -0.000164, 10.132662], [-0.009119, 0.019457, 18.155639], [2.856208, 2.851742, 1.988068], [2.84863, 2.848259, 10.09322], [2.85137, 2.857226, 18.12707], [1.367793, 1.39659, 4.022648], [1.425217, 1.424817, 12.087131], [1.444306, 1.482235, 20.09259], [4.20974, 1.458847, 4.032251], [4.272128, 1.424798, 12.08705], [4.24403, 1.476548, 20.111223], [1.365823, 4.300628, 4.022177], [1.425232, 4.271704, 12.087178], [1.401236, 4.332677, 20.110714], [4.210699, 4.241808, 4.031889], [4.272143, 4.271686, 12.087096], [4.291343, 4.33102, 20.126628], [-0.019942, 0.000481, 5.984569], [0.000195, -0.000334, 14.041566], [2.831124, 2.849555, 6.017161], [2.848729, 2.848243, 14.081007], [2.814924, 2.951152, 22.100637], [0.049271, 0.020841, 0.017606], [0.00012, -0.000166, 8.058076], [-0.00242, -0.004824, 16.102453], [2.84862, 2.848334, 8.058076], [2.847699, 2.839697, 16.105056], [0.134499, 0.000191, 4.026908], [0.00018, -0.000249, 12.087114], [-0.016821, -0.12815, 20.108538], [2.974975, 2.849866, 4.026033], [2.84868, 2.848251, 12.087114], [2.838838, 2.684222, 20.111931], [2.887896, 0.004307, 2.019008], [2.848615, -0.000285, 10.104486], [2.842397, -0.041207, 18.136899], [0.012407, 2.849042, 2.015424], [0.000161, 2.84833, 10.104472], [-0.003996, 2.823498, 18.122927], [2.873507, 0.000582, 6.017107], [2.848745, -0.000212, 14.069741], [0.025576, 2.84884, 6.015686], [0.000198, 2.848172, 14.069756], [-0.006532, 2.805036, 22.079424], [1.501637, 1.476925, 24.096448], [1.47798, 1.489088, 31.661029], [1.459381, 1.471699, 39.330564], [4.180255, 1.493017, 24.035438], [4.17546, 1.486554, 31.801856], [4.131938, 1.451678, 39.490103], [4.213655, 1.444979, -0.008801], [1.473763, 4.184495, 24.098007], [1.48024, 4.18892, 31.717524], [1.461698, 4.181235, 39.353873], [4.175084, 4.209025, 24.022826], [4.177721, 4.186386, 31.858351], [4.170943, 4.144912, 39.540619], [4.238763, 4.179977, -0.005205], [-0.017687, -0.092631, 26.138646], [0.060292, 0.023629, 33.806144], [0.011243, -0.09238, 41.504104], [2.807911, 2.716939, 26.05837], [2.67831, 2.743243, 33.746341], [2.767287, 2.675736, 41.432228], [1.261736, 1.263633, 27.933877], [1.400394, 1.407883, 35.720013], [1.529071, 1.37498, 43.344338], [4.11308, 1.383977, 27.91623], [4.247588, 1.416787, 35.549379], [4.370311, 1.197948, 43.294145], [1.570208, 4.075291, 27.920755], [1.391328, 4.250442, 35.649986], [1.193014, 4.226742, 43.31685], [4.417466, 4.228019, 27.906879], [4.238523, 4.259345, 35.479352], [4.028087, 4.019281, 43.280314], [5.74022, 5.712831, 22.031391], [5.63719, 5.596889, 29.711314], [5.578624, 5.6436, 37.393221], [5.609538, 5.539972, 45.120787], [2.832481, 2.723911, 29.77354], [2.960606, 2.923986, 37.453024], [2.820158, 2.715997, 45.200671], [-0.084882, 0.018601, 24.087827], [-0.02065, -0.010763, 31.75969], [0.008057, -0.005795, 39.452788], [2.860878, 2.850773, 24.038821], [2.82785, 2.837737, 31.75969], [2.769402, 2.844047, 39.414773], [2.791859, 2.88671, 0.051311], [-0.185403, 0.167769, 27.923399], [-0.029042, -0.014886, 35.599683], [0.147073, 0.154348, 43.315956], [3.064595, 3.041453, 27.915783], [2.819458, 2.833614, 35.599683], [2.52781, 3.019317, 43.303851], [2.700848, 0.2707, 26.060735], [2.851692, 0.061257, 33.765492], [2.937398, 0.243957, 41.446916], [0.301378, 3.016465, 26.115131], [0.013798, 2.857007, 33.770108], [-0.393174, 2.990329, 41.468395], [2.771112, 5.457076, 22.078763], [2.753288, 5.957916, 29.777889], [2.787225, 5.605971, 37.433873], [2.948077, 5.943585, 45.193045], [5.961025, 2.998176, 29.740894], [5.625119, 2.810222, 37.429257], [5.32198, 3.008595, 45.153761]]}}, "run_times": ["r²SCAN relaxation of a strained layer in the DFT code, 4 runs (20 atoms): 27 to 136 s each on 16 vCPUs (AMD EPYC, Intel Xeon).", "r²SCAN bands and permittivity of a strained layer in the DFT code (20 atoms): 154 s on 16 vCPUs (Intel Xeon).", "r²SCAN, HSE06, dielectric-dependent hybrid and spin–orbit levels of a strained layer in the DFT code, 2 runs (20 atoms): 115 to 211 s each on 16 vCPUs (AMD EPYC, Intel Xeon).", "r²SCAN bands and permittivity of a strained layer in the DFT code (20 atoms): 379 s on 16 vCPUs (AMD EPYC).", "r²SCAN relaxation of the superlattice (120 atoms): 614 s on 16 vCPUs (Intel Xeon)."]}